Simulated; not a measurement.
{"formula": "LaMnGaO5", "space_group": "Pbam", "property": "Bader charges", "method": {"name": "r²SCAN+U (U = 1.7 eV on Mn), with Bader's analysis of the density", "program": "our DFT code", "known_error": "In our tests on over 100 crystals, our DFT code's and VASP's mean charges of an element differed by 0.01 e in the median, and by about 0.3 e at most, in perchlorates, where our DFT code's match a calculation with all the electrons."}, "notes": ["Sites are numbered by element in the order of the structure's list, and are given only where an element's atoms differ by 0.05 e or more.", "A Bader charge is not an oxidation state: in a salt it's usually smaller, and in an alloy it also counts how the atoms share the space.", "Our own script averages the atoms' charges, and gives any maximum of the density on a bond between two like atoms of a non-metal or metalloid to those atoms.", "The remaining notes are on the crystal's structure and ground state.", "In our tests on oxides, the gap in r²SCAN with a U missed measured ones by 0.5 eV on average, and was about as often too wide as too narrow.", "r²SCAN+U can choose the wrong magnetic order, or give one to a crystal that really has none."], "values": {"mean_charges_e": {"La": 2.2, "Mn": 2.01, "Ga": 1.97, "O": -1.24}, "charges_of_unlike_sites_e": {"O1": -1.34, "O2": -1.16, "O3": -1.18, "O4": -1.25}, "mean_basin_volumes_Å3": {"La": 17.3, "Mn": 6.7, "Ga": 8.3, "O": 12.6}}, "structure": {"cell": {"a": 7.64, "b": 8.685, "c": 5.731}, "sites": [["La", "4g", 0.1416, 0.3288, 0], ["Mn", "4e", 0, 0, 0.2572], ["Ga", "4h", 0.1092, 0.6426, 0.5], ["O", "4f", 0, 0.5, 0.2805], ["O", "4g", 0.1503, 0.0504, 0], ["O", "4h", 0.1551, 0.065, 0.5], ["O", "8i", 0.0955, 0.7957, 0.2545]], "relaxed_in": "r²SCAN+U (U = 1.7 eV on Mn)", "starting_structure": "a guess, made by putting other elements into another crystal's structure, and relaxing or resizing it with learned potentials"}, "ground_state": {"method": "r²SCAN+U", "program": "our DFT code", "energy_above_hull_meV_per_atom": 0, "magnetic_order": "antiferromagnetic"}, "run_times": {"this_property": ["Our DFT code, r²SCAN+U single point with Bader charges (64 atoms, 64 k-points, spin-polarised): 3.6 min on 16 vCPUs (AMD EPYC)."]}}